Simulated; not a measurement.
{"series": "Loss of L from Rh(acac)L as a neutral molecule, in the gas", "what_changes": "the ligand L", "about": "These values are gathered from the members' own records, and the series may have further members that aren't given here. A pair of members is compared in the methods that have both. The methods disagree on it if two put it in opposite orders, each by more than any stated margin, and it's otherwise too close to tell if one is within that margin. Signs are counted likewise. A percentage is null where the mean size is within the margin. Agreement between methods doesn't show that they're right.", "quantities": [{"quantity": "the reaction's enthalpy at 298 K, in kJ/mol", "methods_and_checks": ["Single points, in Gaussian bases, on PBE0-D3(BJ) structures, with shared vibrational and spin–orbit terms. CCSD(T) is in a triple-zeta basis, with MP2's correction to quadruple zeta. A member may never have been made. The check that follows covers only the members that are marked as within it. On 25 measured binding enthalpies of neutral ligands (mostly CO on transition metals, and amines and ethers on group 13), ωB97M-V is off by a mean of 13 kJ/mol (12%), and misses the marks that were set beforehand."], "members": [{"member": "Rh(acac)(cod) (L = cod, 1,5-cyclooctadiene)", "note": "ωB97M-V's reaction energy is 49 kJ/mol below CCSD(T)'s 408 (both electronic), so the main value is unsure. In ωB97M-V, Rh(acac) is a mixture of spins (⟨S²⟩ is 0.20, against 0.00 for a pure singlet), and its energy isn't corrected for that. In ωB97M-V the triplet of Rh(acac) is only 6 kJ/mol higher, which is too little to be sure of its spin.", "ωB97M-V": 349.4, "PBE0-D3(BJ)": 370.4, "r²SCAN-D4": 398.7, "ωB97M(2)": 401.9, "CCSD(T)": 398.3}, {"member": "Rh(acac)(chd) (L = chd, 1,3-cyclohexadiene)", "note": "ωB97M-V's reaction energy is 47 kJ/mol below CCSD(T)'s 345 (both electronic), so the main value is unsure. In ωB97M-V, Rh(acac) is a mixture of spins (⟨S²⟩ is 0.20, against 0.00 for a pure singlet), and its energy isn't corrected for that. In ωB97M-V the triplet of Rh(acac) is only 6 kJ/mol higher, which is too little to be sure of its spin.", "ωB97M-V": 288.0, "PBE0-D3(BJ)": 308.4, "r²SCAN-D4": 331.9, "ωB97M(2)": 341.3, "CCSD(T)": 335.0}, {"member": "Rh(acac)(C4H6) (L = C4H6, butadiene)", "note": "ωB97M-V's reaction energy is 42 kJ/mol below CCSD(T)'s 337 (both electronic), so the main value is unsure. In ωB97M-V, Rh(acac) is a mixture of spins (⟨S²⟩ is 0.20, against 0.00 for a pure singlet), and its energy isn't corrected for that. In ωB97M-V the triplet of Rh(acac) is only 6 kJ/mol higher, which is too little to be sure of its spin.", "ωB97M-V": 285.5, "PBE0-D3(BJ)": 304.7, "r²SCAN-D4": 326.2, "ωB97M(2)": 334.2, "CCSD(T)": 327.4}], "agreement": {"margin": 4.0, "all methods": {"on_each_member's_sign": {"agree": 3, "disagree": 0}, "on_each_pair's_order": {"agree": 2, "disagree": 0, "too_close_to_tell": 1}}, "PBE0-D3(BJ) against ωB97M-V": {"on_each_member's_sign": {"agree": 3, "disagree": 0}, "on_each_pair's_order": {"agree": 2, "disagree": 0, "too_close_to_tell": 1}, "mean_difference": 20.2, "mean_absolute_difference_as_percent_of_the_mean_size": 6.6, "mean_absolute_difference_in_changes_between_members_as_percent_of_their_mean_size": 2.8}, "r²SCAN-D4 against ωB97M-V": {"on_each_member's_sign": {"agree": 3, "disagree": 0}, "on_each_pair's_order": {"agree": 2, "disagree": 0, "too_close_to_tell": 1}, "mean_difference": 44.6, "mean_absolute_difference_as_percent_of_the_mean_size": 14.5, "mean_absolute_difference_in_changes_between_members_as_percent_of_their_mean_size": 13.5}, "ωB97M(2) against ωB97M-V": {"on_each_member's_sign": {"agree": 3, "disagree": 0}, "on_each_pair's_order": {"agree": 2, "disagree": 0, "too_close_to_tell": 1}, "mean_difference": 51.5, "mean_absolute_difference_as_percent_of_the_mean_size": 16.7, "mean_absolute_difference_in_changes_between_members_as_percent_of_their_mean_size": 7.2}, "CCSD(T) against ωB97M-V": {"on_each_member's_sign": {"agree": 3, "disagree": 0}, "on_each_pair's_order": {"agree": 2, "disagree": 0, "too_close_to_tell": 1}, "mean_difference": 45.9, "mean_absolute_difference_as_percent_of_the_mean_size": 14.9, "mean_absolute_difference_in_changes_between_members_as_percent_of_their_mean_size": 11.0}}}]}